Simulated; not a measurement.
{"material": "Fm-3m TaC(100) on Fm-3m YH₂(111)", "family": "joints between two conductors", "design": {"substrate": "YH2", "film": "TaC", "fit": 1}, "method": "One abrupt interface between two stoichiometric slabs in vacuum, at 0 K, with the film strained to the substrate. Indices are on the axes of each space group's standard setting. Each crystal was relaxed beforehand in r²SCAN+rVV10 in VASP. The learned potential PET-MAD ranked its faces and endings, and with D3 chose the arrangement, and but for magnetic metals and some other magnets set the film's thinning and inner displacements and each slab's far face, which DFT holds as they are. r²SCAN+rVV10 in our DFT code (PAW, 480 eV, dipole correction) relaxed up to 6 Å on each side of the interface, and the same atoms of each slab alone, for up to three pairs of endings. The values are those of the pair with the highest work of separation less the cost of its two cuts, which is the potential's less what the bare slabs gain in DFT.", "check_against_measurements": {"summary": "The works were compared with published values for 30 pairs. The 6 pairs of solid elements, whose values rest on estimated surface energies, were 0.27 J/m² off (root mean square), but the 24 of a metal on a carbide, nitride or boride, mostly measured as liquid drops and then raised by 28% (the median by which the solid metals' calculated surface energies exceed their liquids' measured surface tensions), were 1.3 J/m² too high on average, and their differences hardly beat predicting none (1.15 against 1.26 J/m²). The work functions of 41 faces, nearly all of elements, were 0.31 eV off, and 0.11 eV too low on average. Works between other compounds, and the distance, are unchecked. About a fifth of the library was added after this comparison: most of its magnets, ordered alloys and semimetals, every crystal of over 24 atoms, and those with Pr, Nd or a noble gas.", "properties": {"work of separation": {"bar": "missed, with an error in a change of 1.18 J/m², against a bar of 0.45 and 1.44 for predicting no change", "least_change_taken_as_resolved": "1.45 J/m²"}, "contact potential": {"bar": "missed, with an error in a change of 0.41 eV, against a bar of 0.30 and 0.82 for predicting no change", "least_change_taken_as_resolved": "0.45 eV"}}}, "warnings": ["Nothing tests how far the two crystals would react in time, or whether this interface could be grown. Other faces, endings or oxygen contents can give very different values."], "caution": "Some of these results are doubtful; see the notes after them.", "substrate": {"formula": "YH2", "space_group": "Fm-3m", "lattice_lengths_A": [5.192, 5.192, 5.192], "face": "(111)", "cells_in_the_ending": 1, "outer_planes_before_relaxing": "H, Y at 0.7 Å, H at 1.5 Å, H at 3.0 Å", "on_the_relaxed_bare_face": "each element's outermost atom lies at a depth of 0.0 Å for H and 0.9 Å for Y", "bare_work_function_eV": 2.91}, "film": {"formula": "TaC", "space_group": "Fm-3m", "lattice_lengths_A": [4.455, 4.455, 4.455], "face": "(100)", "cells_in_the_ending": 1, "outer_planes_before_relaxing": "TaC, TaC at 2.2 Å", "on_the_relaxed_bare_face": "each element's outermost atom lies at a depth of 0.0 Å for C and 0.2 Å for Ta", "note": "The lattice lengths are the unstrained crystal's, and the bare levels the strained film's.", "bare_work_function_eV": 3.65}, "fit": "6 cells of TaC(100) on 5 of YH₂(111), with [01-1] along [1-21], in 58.4 Å² and 132 atoms; the film is strained by +0.9% and −2.9% in the plane and +0.4% along its normal", "values": {"work_of_separation_J_per_m2": 2.07, "shortest_distance_across_A": 2.02, "contact_potential_eV": 0.74}, "standard_errors": {}, "definitions": {"work_of_separation_J_per_m2": "The energy to part the interface into two relaxed slabs, with the film still strained.", "shortest_distance_across_A": "The shortest distance between an atom of the substrate and one of the film.", "contact_potential_eV": "The film's work function less the substrate's, on the bare faces that join."}, "search": ["the learned potential PET-MAD, with D3's dispersion, relaxed 32 placings, and has a work of separation of 2.20 J/m² for this one", "YH₂ ends, before relaxing and in one cell of its face, in H, Y at 0.7 Å, H at 1.5 Å, H at 3.0 Å", "TaC ends, before relaxing and in one cell of its face, in TaC, TaC at 2.2 Å"], "other_endings": [], "bonding": "shortest distance across 2.02 Å (Ta–H, the film's atom first); contacts within 1.17 times their covalent radii and 0.7 Å of both atoms' shortest: Ta–H 5.1 per nm² at 2.02–2.03 Å, C–Y 10.3 per nm² at 2.49–2.82 Å, Ta–Y 5.1 per nm² at 3.12–3.14 Å", "structure": {"cell_A": [[0.0, 6.358, 0.0], [-9.178, -3.179, 0.0], [0.0, 0.0, 38.4]], "symbols": "H Y H H Y H H Y H H Y H H Y H H Y H H Y H H Y H H Y H H Y H H Y H H Y H H Y H H Y H H Y H H Y H H Y H H Y H H Y H H Y H Ta C Ta C Ta C Ta C Ta C Ta C Ta C Ta C Ta C Ta C Ta C Ta C Ta C Ta C Ta C Ta C Ta C Ta C Ta C Ta C Ta C Ta C Ta C Ta C Ta C Ta C Ta C Ta C Ta C Ta C Ta C Ta C Ta C Ta C Ta C Ta C", "substrate_atoms": 60, "positions_from_the_learned_potential_A": [[-7.35, 2.12, 7.36], [-7.35, -0.0, 8.29], [-5.52, 1.06, 8.97], [-7.35, -0.0, 10.48], [-5.52, 1.06, 11.26], [-7.35, 2.12, 12.0], [-5.51, 1.06, 13.52], [-7.33, 2.12, 14.25], [-7.34, 0.01, 15.01], [-7.26, 2.19, 16.51], [-7.35, 0.03, 17.29], [-5.3, 1.18, 17.95], [-3.68, 2.12, 7.36], [-3.68, -0.0, 8.29], [-1.85, 1.06, 8.97], [-3.68, -0.0, 10.48], [-1.84, 1.06, 11.26], [-3.68, 2.12, 12.0], [-1.84, 1.07, 13.51], [-3.68, 2.11, 14.24], [-3.68, -0.01, 14.97], [-3.66, 2.03, 16.46], [-3.62, -0.08, 17.25], [-1.84, 1.15, 17.89], [-5.51, -1.06, 7.36], [-5.52, 3.17, 8.29], [-3.69, 4.24, 8.97], [-5.52, 3.18, 10.48], [-3.68, 4.24, 11.26], [-5.51, -1.06, 12.0], [-3.68, 4.24, 13.52], [-5.52, -1.05, 14.25], [-5.51, 3.19, 15.01], [-5.58, -0.99, 16.5], [-5.5, 3.21, 17.29], [-3.69, 4.22, 16.54], [-0.01, 2.12, 7.36], [-0.01, 6.35, 8.29], [-7.36, -2.12, 8.97], [-0.01, -0.0, 10.48], [-7.35, -2.12, 11.26], [-0.01, 2.12, 12.0], [-7.34, -2.12, 13.52], [-9.17, -1.07, 14.24], [-0.0, 6.35, 14.97], [-0.01, 2.02, 16.46], [-0.05, 6.28, 17.25], [-7.56, -2.0, 17.95], [-1.84, 5.3, 7.36], [-1.84, 3.17, 8.29], [-0.01, 4.24, 8.97], [-1.84, 3.18, 10.48], [-0.01, 4.24, 11.26], [-1.84, 5.3, 12.0], [-9.17, 1.06, 13.52], [-1.84, 5.31, 14.2], [-1.84, 3.19, 14.97], [-1.84, 5.39, 16.41], [-1.83, 3.19, 17.19], [-9.16, 1.04, 16.53], [-0.31, 3.06, 30.81], [-7.95, 1.47, 31.04], [-7.96, -1.72, 28.67], [-0.31, 3.05, 28.75], [-0.31, 3.05, 26.49], [-1.84, 1.46, 26.49], [-7.96, -1.71, 24.27], [-0.31, 3.05, 24.24], [-0.33, 3.03, 21.99], [-7.95, -1.72, 22.07], [-7.92, -1.74, 19.93], [-0.29, 3.07, 19.54], [-0.31, 6.24, 30.81], [-7.95, -1.71, 31.04], [-7.96, 1.46, 28.67], [-0.31, 6.23, 28.75], [-0.31, 6.23, 26.49], [-1.84, 4.64, 26.49], [-7.96, 1.46, 24.27], [-0.31, 6.23, 24.27], [-0.32, -0.1, 22.03], [-7.97, 1.47, 22.06], [-7.97, 1.49, 19.99], [-0.3, 6.23, 19.71], [-3.37, 3.06, 30.81], [-1.84, 4.64, 31.04], [-1.84, 1.46, 28.67], [-3.37, 3.05, 28.75], [-3.37, 3.05, 26.49], [-4.9, 1.46, 26.49], [-1.84, 1.47, 24.26], [-3.37, 3.06, 24.24], [-3.35, 3.03, 21.99], [-1.84, 1.46, 22.04], [-1.84, 1.46, 19.88], [-3.38, 3.07, 19.54], [-3.37, -0.12, 30.81], [-1.84, 1.47, 31.04], [-1.84, 4.64, 28.67], [-3.37, -0.13, 28.75], [-3.37, -0.13, 26.49], [-4.9, 4.64, 26.49], [-1.84, 4.64, 24.26], [-3.37, -0.13, 24.27], [-3.36, -0.1, 22.03], [-1.84, 4.65, 22.04], [-1.84, 4.67, 19.94], [-3.38, -0.13, 19.71], [-6.42, 3.06, 30.81], [-4.9, 4.64, 31.04], [-4.9, 1.46, 28.67], [-6.43, 3.05, 28.75], [-6.43, 3.05, 26.49], [-7.96, 1.46, 26.49], [-4.9, 1.47, 24.27], [-6.43, 3.05, 24.28], [-6.41, 3.05, 22.04], [-4.91, 1.46, 22.07], [-4.93, 1.44, 19.93], [-6.4, 3.04, 19.75], [-6.42, -0.12, 30.81], [-4.9, 1.47, 31.04], [-4.9, 4.64, 28.67], [-6.43, -0.13, 28.75], [-6.43, -0.13, 26.49], [-7.96, -1.72, 26.49], [-4.9, 4.64, 24.27], [-6.43, -0.12, 24.28], [-6.45, -0.12, 22.04], [-4.89, 4.65, 22.06], [-4.89, -1.69, 19.99], [-6.45, -0.13, 19.75]], "relaxed_positions_A": [[-7.35, 2.12, 7.36], [-7.35, -0.0, 8.29], [-5.52, 1.06, 8.97], [-7.35, -0.0, 10.48], [-5.52, 1.06, 11.26], [-7.35, 2.12, 12.0], [-5.52, 1.06, 13.5], [-7.32, 2.14, 14.22], [-7.35, 0.01, 15.01], [-7.3, 2.19, 16.52], [-7.32, 0.01, 17.27], [-5.26, 1.18, 17.96], [-3.68, 2.12, 7.36], [-3.68, -0.0, 8.29], [-1.85, 1.06, 8.97], [-3.68, -0.0, 10.48], [-1.84, 1.06, 11.26], [-3.68, 2.12, 12.0], [-1.84, 1.07, 13.49], [-3.68, 2.08, 14.22], [-3.68, -0.03, 14.98], [-3.69, 2.02, 16.48], [-3.61, -0.09, 17.27], [-1.84, 1.15, 17.93], [-5.51, -1.06, 7.36], [-5.52, 3.17, 8.29], [-3.69, 4.24, 8.97], [-5.52, 3.18, 10.48], [-3.68, 4.24, 11.26], [-5.51, -1.06, 12.0], [-3.68, 4.23, 13.51], [-5.54, -1.04, 14.22], [-5.51, 3.19, 15.01], [-5.56, -0.99, 16.52], [-5.54, 3.19, 17.27], [-3.7, 4.2, 16.6], [-0.01, 2.12, 7.36], [-0.01, 6.35, 8.29], [-7.36, -2.12, 8.97], [-0.01, -0.0, 10.48], [-7.35, -2.12, 11.26], [-0.01, 2.12, 12.0], [-7.34, -2.12, 13.49], [-9.17, -1.1, 14.22], [-0.01, 6.33, 14.98], [0.0, 2.02, 16.47], [-0.08, 6.28, 17.27], [-7.6, -2.0, 17.96], [-1.84, 5.3, 7.36], [-1.84, 3.17, 8.29], [-0.01, 4.24, 8.97], [-1.84, 3.18, 10.48], [-0.01, 4.24, 11.26], [-1.84, 5.3, 12.0], [-9.18, 1.05, 13.51], [-1.84, 5.33, 14.18], [-1.84, 3.18, 14.98], [-1.84, 5.36, 16.44], [-1.84, 3.18, 17.21], [-9.16, 1.03, 16.59], [-0.31, 3.05, 30.85], [-7.95, 1.45, 31.08], [-7.96, -1.73, 28.7], [-0.31, 3.04, 28.78], [-0.31, 3.04, 26.53], [-1.84, 1.45, 26.53], [-7.96, -1.73, 24.27], [-0.31, 3.04, 24.3], [-0.31, 3.02, 22.06], [-7.95, -1.74, 22.09], [-7.93, -1.75, 19.94], [-0.31, 3.04, 19.57], [-0.31, 6.22, 30.85], [-7.95, -1.72, 31.08], [-7.96, 1.45, 28.7], [-0.31, 6.22, 28.78], [-0.31, 6.22, 26.53], [-1.84, 4.63, 26.53], [-7.96, 1.45, 24.27], [-0.31, 6.22, 24.32], [-0.32, -0.11, 22.08], [-7.97, 1.46, 22.07], [-7.96, 1.46, 19.98], [-0.3, 6.22, 19.75], [-3.36, 3.05, 30.85], [-1.83, 4.63, 31.08], [-1.84, 1.45, 28.7], [-3.37, 3.04, 28.78], [-3.37, 3.04, 26.53], [-4.9, 1.45, 26.53], [-1.84, 1.44, 24.27], [-3.37, 3.04, 24.3], [-3.35, 3.01, 22.06], [-1.84, 1.45, 22.08], [-1.84, 1.45, 19.92], [-3.37, 3.04, 19.57], [-3.36, -0.13, 30.85], [-1.83, 1.45, 31.08], [-1.84, 4.63, 28.7], [-3.37, -0.14, 28.78], [-3.37, -0.14, 26.53], [-4.9, 4.63, 26.53], [-1.84, 4.64, 24.26], [-3.37, -0.14, 24.32], [-3.37, -0.11, 22.08], [-1.84, 4.63, 22.06], [-1.84, 4.66, 19.96], [-3.38, -0.14, 19.75], [-6.42, 3.05, 30.85], [-4.89, 4.63, 31.08], [-4.9, 1.45, 28.7], [-6.43, 3.04, 28.78], [-6.43, 3.04, 26.53], [-7.96, 1.45, 26.53], [-4.9, 1.44, 24.27], [-6.42, 3.04, 24.32], [-6.42, 3.03, 22.09], [-4.91, 1.46, 22.09], [-4.92, 1.42, 19.94], [-6.4, 3.04, 19.77], [-6.42, -0.13, 30.85], [-4.89, 1.45, 31.08], [-4.9, 4.63, 28.7], [-6.43, -0.14, 28.78], [-6.43, -0.14, 26.53], [-7.96, -1.73, 26.53], [-4.9, 4.64, 24.27], [-6.43, -0.14, 24.32], [-6.44, -0.14, 22.09], [-4.89, 4.63, 22.07], [-4.9, -1.72, 19.99], [-6.45, -0.14, 19.76]], "largest_force_eV_per_A": 0.047}, "notes_on_the_results": {"warnings": ["The joined cell has rearranged, moving an atom of H in YH₂ by 1.4 Å, and another search could end elsewhere."]}, "run_times": ["structure search with the learned potential PET-MAD and D3 (132 atoms): 139 s on 16 vCPUs (Intel Xeon).", "r²SCAN+rVV10 relaxation of a slab in our DFT code, 3 runs (60 to 132 atoms): 59 to 364 s each on 16 vCPUs (AMD EPYC, Intel Xeon).", "r²SCAN+rVV10 single point of a slab in our DFT code, 3 runs (60 to 132 atoms): 61 to 151 s each on 16 vCPUs (AMD EPYC, Intel Xeon)."]}